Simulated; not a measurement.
{"formula": "Na2ZnU2(C2O4)6·4H2O", "space_group": "P-1", "property": "magnetic ground state among collinear orders", "method": {"name": "r²SCAN+U (U = 1 eV on uranium)", "program": "dft", "known_error": "On oxides and halides of Ce and uranium we have tested it on only two measured magnets, which are too few to give its error."}, "notes": ["The moments are spins alone, and a site's is that within a sphere whose radius is about 0.4 of its atom's shortest bond.", "The values with spin–orbit coupling rest on a further run, with no atom moved and the spins started along c. All the others leave it out. A small change in an actinide's spin doesn't show that the coupling matters little.", "The moments on uranium are the spins alone, without the orbital moment, which opposes the spin and is usually as large or larger. The real moments on uranium, and their order, may be quite different, or they may vanish.", "In our tests on UO₂, CeO₂ and CeF₃, the gap in r²SCAN+U was about 1 to 3 eV too narrow (against the measured gaps in Chen and Kaltsoyannis, J. Phys. Chem. C 126, 11426, 2022; Lukens et al., Chemical Science, 2023; and Itoh et al., Journal of Luminescence, 2009).", "With spin–orbit coupling a gap in r²SCAN+U is usually too narrow, so it needn't be nearer the real one than the gap without."], "caution": "Some of these results are doubtful; see the notes after them.", "structure": {"cell": {"a": 6.456, "b": 7.834, "c": 12.825, "alpha": 76.09, "beta": 85.01, "gamma": 68.29}, "sites": [["Na", "2i", 0.2531, 0.8319, 0.2889], ["Zn", "1a", 0, 0, 0], ["U", "2i", 0.2635, 0.3349, 0.3026], ["H", "2i", 0.1547, 0.1967, 0.8302], ["H", "2i", 0.2514, 0.9865, 0.8184], ["H", "2i", 0.3174, 0.054, 0.0986], ["H", "2i", 0.4178, 0.8497, 0.076], ["C", "2i", 0.0251, 0.5907, 0.4786], ["C", "2i", 0.1889, 0.7567, 0.727], ["C", "2i", 0.195, 0.5917, 0.0588], ["C", "2i", 0.2835, 0.5499, 0.7202], ["C", "2i", 0.3065, 0.3887, 0.0416], ["C", "2i", 0.4729, 0.9307, 0.4752], ["O", "2i", 0.0188, 0.1651, 0.2717], ["O", "2i", 0.0428, 0.2857, 0.4679], ["O", "2i", 0.1327, 0.5993, 0.3921], ["O", "2i", 0.1329, 0.7267, 0.9799], ["O", "2i", 0.1467, 0.4703, 0.7237], ["O", "2i", 0.1747, 0.6023, 0.1563], ["O", "2i", 0.2039, 0.0669, 0.8705], ["O", "2i", 0.2836, 0.941, 0.1009], ["O", "2i", 0.3261, 0.2627, 0.1292], ["O", "2i", 0.3284, 0.8319, 0.7316], ["O", "2i", 0.3666, 0.3602, 0.952], ["O", "2i", 0.388, 0.9958, 0.3824], ["O", "2i", 0.485, 0.233, 0.4705], ["O", "2i", 0.4912, 0.4777, 0.712]], "relaxed_in": "r²SCAN+U (U = 1 eV on uranium)", "starting_structure": "a measured one from the Crystallography Open Database"}, "values": {"magnetic_order": "antiferromagnetic", "kind_of_order_is_decided_in_this_method": false, "net_moment_μB_per_formula_unit": 0.0, "site_moments_μB": {"U": [1.75, -1.75]}, "with_spin_orbit": {"sizes_of_spin_moments_μB": {"U": 1.66}}, "without_it_on_the_same_k_points": {"sizes_of_spin_moments_μB": {"U": 1.75}}, "list_of_orders": [{"order": "spins opposed in all of the U–U pairs at 6.37 Å, all at 6.46 Å and all at 8.18 Å", "energy_meV_per_magnetic_atom": -0.3}, {"order": "spins opposed in all of the U–U pairs at 6.37 Å, all at 6.46 Å and none at 8.18 Å", "energy_meV_per_magnetic_atom": -0.3}, {"order": "spins opposed in half of the U–U pairs at 6.37 Å, all at 6.46 Å and none at 8.18 Å", "energy_meV_per_magnetic_atom": -0.3}, {"order": "spins opposed in half of the U–U pairs at 6.37 Å, all at 6.46 Å and all at 8.18 Å", "energy_meV_per_magnetic_atom": -0.2}, {"order": "the ground state's order (spins opposed in all of the U–U pairs at 6.37 Å, none at 6.46 Å and all at 8.18 Å)", "energy_meV_per_magnetic_atom": -0.1}, {"order": "parallel spins", "energy_meV_per_magnetic_atom": 0}]}, "ground_state": {"method": "r²SCAN+U", "program": "dft", "energy_above_hull_meV_per_atom": 46}, "notes_on_the_results": {"notes": ["By their coarse meshes of k-points, the list's energies can be several meV off.", "The lowest orders that were compared lie within 1 meV per magnetic atom of each other, so in this method the crystal would order only below about 10 K, if at all, unless other pairs of spins couple more strongly.", "The magnetic order is undecided, since the lowest states are too close to rank with confidence. One of them has a net moment of 4.0 μB per formula unit, and the values are for another. Spins are opposed in all of the U–U pairs at 6.37 Å and in none at 6.46 Å. The spins form alternating (001) layers, 4.9 to 7.5 Å apart. With its spins parallel, the net moment is 4.00 μB per formula unit, which counts the spin outside the spheres too.", "This is the lowest state found from 17 collinear starts. The list's distances and energies, per U, are from rougher runs with fewer k-points, on the structure relaxed from parallel spins. With the full k-points, and relaxed only where that promised a gain, this state lies 0.1 meV per U below parallel spins. Relaxing this order promised next to no gain, so its structure is the one to which the parallel start relaxed. The order that is lowest in the list has no final run to set against this one, so the pattern of the opposed spins is in doubt. The gap depends on the order: in r²SCAN+U and on the same k-points, another state, with a net moment of 4.0 μB per formula unit, has a gap that is 0.05 eV narrower. The list leaves out further states, from −0.2 up.", "The electrons with a U may settle in several states, and this is the lowest that a search found in this cell.", "The ground state's band edges weren't searched for again with spin–orbit coupling, so its gap with that may be too wide."]}}